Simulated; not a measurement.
{"property": "adsorption energy", "adsorbate": "Pt(MeCp)Me3", "adsorbate_name": "trimethyl(methylcyclopentadienyl)platinum", "adsorbate_formula": "C9H16Pt", "surface": "bare Ir(111)", "series": ["Adsorption of Pt(MeCp)Me3 on the close-packed faces of bare metals, changing the metal"], "definition": "The energy of the slab with one adsorbate, less those of the relaxed clean slab and the free adsorbate, so that a negative one means binding. It has no zero-point, thermal or spin–orbit term.", "method": "Plane-wave PAW DFT, with a dipole correction and Gaussian smearing of 0.2 eV, extrapolated to none. r²SCAN+rVV10 relaxed the slabs at a cutoff of 570 eV with a shifted 2×2 mesh, and their energies are single points with a shifted 3×3 mesh. rev-vdW-DF2 and vdW-DF2 each relaxed the lowest structure and its references again, with no search of its own (so a looser form may be lower in it) and with the slab scaled to its own lattice, at 510 eV (570 for vdW-DF2). The free adsorbate is in a box, at Γ with 0.01 eV of smearing, relaxed from a conformer that the learned potential OrbMol chose. The DFT code's cutoffs are the middle of a smooth edge, and its single points have its search for lower electronic states. The slab's runs have no spin.", "slab": "The slab was cut from the bulk crystal, with 4 atomic layers. The lowest 2 are held at the bulk's places. Its cell has 64 Ir, and one adsorbate on one side, which is 0.98 per nm².", "search": "The learned potential PET-MAD with D3 and another learned potential proposed poses from 240 starts and 48 further moves. DFT took a few steps in 15 trials, and went on to relax 5. The search was for the whole molecule, and didn't look for its reactions, whose products may lie much lower. One of DFT's starts was a structure from a separate study on the same slab. Whichever whole structure was lowest was relaxed further, with a tolerance of 0.005 eV/Å. A further search with PET-MAD, from 80 more starts, let the molecule's ligands slip on its metal, and DFT's trials include its best whole poses. Starts were put in contact, so a barrier may lie between the gas and a structure here.", "known_errors": "Against 16 measured energies of NH₃ and small organic molecules on Cu, Ag, Au and Pt, r²SCAN+rVV10 failed our check. It missed them by 0.22 eV on average (31% of their mean), always binding too strongly, and changes between like cases by 0.22 eV (42%). The other methods' errors in the energies were 11% in rev-vdW-DF2, 34% in vdW-DF2 and 55% in RPBE (4 cases). None of those adsorbates had Pt. Against the RPA on its own structures, on Cu, Ru, Mo and TiN, r²SCAN+rVV10 bound molecules more strongly by 0.42 eV on average (44%, in 38 cases), and atoms and radicals by 0.45 eV (12%, in 17). rev-vdW-DF2 did so by 21% and 13%. In 70 random cases, two searches that were at least as thorough as this one differed by over 0.05 eV in five (by up to 1.2 eV, or about 50%), and in a sixth only one of them found a minimum with the molecule whole. So a lower structure is missed in a few per cent or more. In 25 cases, 1.3 to 2 times the area moved the energy by 0.02 eV on average (1%), and 0.19 at most. On ten metallic faces two more held layers moved CO's and O's energies by 0.06 eV on average (2%), and by 0.13 at most. ", "notes": ["A ligand has slipped or loosened, so that 4 of the molecule's 8 Pt–C bonds are still near a normal length."], "doubts": ["Some of these results are doubtful; see the notes after them."], "adsorption_energy_eV": {"r²SCAN+rVV10": -2.99, "rev-vdW-DF2": -2.56, "vdW-DF2": null}, "why_null": {"vdW-DF2": "It didn't keep this form in that functional. It is split into C3H9Pt (bonded to the surface's Ir) and C6H7 (bonded to the surface's Ir). Within the adsorbate 5 Pt–C bonds opened."}, "agreement": "The 2 functionals agree on the sign. They span 0.43 eV, or 14% of r²SCAN+rVV10's value.", "in_r²SCAN+rVV10": {"geometry": {"about": "A bond here is a distance within 0.4 Å of the sum of two covalent radii, or 0.3 Å with H.", "binding": "Its Pt is bonded to 3 Ir of the surface; 4 of its C are each bonded to 1 Ir of the surface. Within the adsorbate 4 Pt–C bonds opened.", "bonds_to_the_surface": {"adsorbate Pt (which had bonds to 8 C) to surface Ir": {"ang": [2.61, 2.74, 2.92], "bond_index_ICOBI": [0.26, 0.2, 0.16]}, "adsorbate C (which had bonds to 2 C, 1 H and 1 Pt) to surface Ir": {"ang": [2.1, 2.18, 2.18], "bond_index_ICOBI": [0.6, 0.45, 0.41]}, "adsorbate C (which had bonds to 3 C and 1 Pt) to surface Ir": {"ang": [2.16], "bond_index_ICOBI": [0.56]}}, "height_of_its_lowest_C_over_the_outermost_Ir_ang": 2.07, "its_most_changed_bonds_free_and_adsorbed_ang": {"Pt–C": [[2.349, 4.71], [2.327, 4.625], [2.325, 3.411], [2.332, 3.397]], "C–C": [[1.421, 1.53], [1.434, 1.513], [1.413, 1.491], [1.428, 1.488]], "C–H": [[1.079, 1.096], [1.079, 1.089], [1.079, 1.088], [1.093, 1.099]]}, "largest_move_in_the_slab_but_for_H_ang": {"Ir": 0.16}, "shortest_distance_to_its_periodic_images_ang": 2.48}, "parts_of_the_energy_eV": {"straining_the_slab": 0.31, "straining_the_adsorbate": 5.48, "between_its_periodic_images_without_the_slab": -0.05, "joining_the_two_in_those_shapes": -8.73}, "rVV10's_term_within_the_whole_eV": -1.29, "bader_charges_e": {"net_on_the_adsorbate's_atoms": -0.12, "at_its_closest_bonds_before_and_after": {"adsorbate C (which had bonds to 3 C and 1 Pt)": [-0.06, -0.06], "adsorbate C (which had bonds to 2 C, 1 H and 1 Pt)": [-0.12, -0.1], "adsorbate Pt (which had bonds to 8 C)": [0.55, 0.33], "surface Ir": [-0.07, -0.04]}}, "dipole_of_the_free_adsorbate_debye": 1.8, "work_function_clean_and_covered_eV": [5.63, 4.38], "d_band_centre_of_the_clean_site_from_the_fermi_level_eV": {"Ir": -2.32}, "other_relaxed_structures": [{"binding": "3 of its C are each bonded to 1 Ir of the surface.", "closest_bonds": ["adsorbate C (which had bonds to 2 C, 1 H and 1 Pt) to surface Ir, 2.13 Å", "adsorbate C (which had bonds to 2 C, 1 H and 1 Pt) to surface Ir, 2.15 Å"], "energy_from_the_same_zero_eV": -1.43}, {"binding": "1 of its H is bonded to 1 Ir of the surface.", "closest_bonds": ["adsorbate H (which had bonds to 1 C) to surface Ir, 1.96 Å"], "energy_from_the_same_zero_eV": -1.15}], "structure": {"about": "In Å, from the slab's nearest atom, with z along the outward normal.", "cell_ang": [[10.844, 0.0, 0.0], [-5.422, 9.391, 0.0], [0.0, 0.0, 28.0]], "adsorbate": ["Pt 2.54 1.89 2.22", "C -2.08 1.87 2.09", "C -1.93 0.39 2.06", "C -2.69 -0.40 3.10", "C -0.41 0.20 2.05", "C 0.23 1.50 2.51", "C -0.81 2.52 2.20", "H -3.02 2.33 2.41", "H -2.54 -1.47 2.95", "H -3.76 -0.20 3.05", "H -2.33 -0.14 4.11", "H -0.08 -0.70 2.57", "H 0.42 1.49 3.58", "H -0.72 3.54 2.56", "C 2.63 0.28 3.55", "H 1.86 -0.42 3.24", "H 3.61 -0.18 3.46", "H 2.46 0.63 4.57", "C 4.51 2.09 2.97", "H 5.15 1.28 2.60", "H 4.45 2.04 4.06", "H 4.93 3.06 2.67", "C 2.19 3.27 3.73", "H 2.16 2.80 4.71", "H 2.99 4.01 3.69", "H 1.23 3.75 3.51"], "nearest_atoms_of_the_slab": ["Ir 0.00 0.00 0.00", "Ir -2.70 0.01 0.08", "Ir -1.39 2.45 0.10", "Ir 1.33 2.39 -0.03", "Ir -4.11 2.41 -0.07", "Ir 4.04 2.39 -0.02", "Ir 2.73 0.02 -0.01", "Ir 5.42 0.02 -0.04", "Ir -0.01 4.78 -0.06", "Ir 5.40 4.74 -0.05", "Ir -1.37 -2.34 -0.06", "Ir 1.35 -2.32 -0.05", "Ir -4.08 -2.30 -0.05", "Ir -2.74 4.77 -0.06", "Ir 2.70 4.74 -0.03"]}}, "as_the_other_functionals_relaxed_it": {"rev-vdW-DF2": {"lattice_longer_by_percent": 0.6, "bond_from_its_Pt_to_Ir_ang": 2.62}}, "orbital_levels_from_the_vacuum_eV": {"about": "An empty level within 1.2 eV of the vacuum is left out.", "r²SCAN+rVV10": {"free_adsorbate": {"highest_filled": -5.28}}}, "notes_on_the_results": {"doubts": ["It counts as whole, but has 4 Pt–C bonds stretched by over 18%, and so has gone part of the way to a reaction."]}, "runs_below": "They are those on the slab with its adsorbate, and any that ran out of memory. The references' had like inputs, and are left out with their warnings. The first steps were stopped after six on purpose, which the DFT code can call a failure.", "run_times": ["relaxations with a learned potential, and not DFT (90 atoms): 56 s on one shared H100.", "search for poses with the learned potential PET-MAD-S 1.6.0 and D3, 2 runs (90 atoms): 944 to 1,187 s each on 16 vCPUs (AMD EPYC, Intel Xeon).", "r²SCAN+rVV10 first steps from several poses in the DFT code, 4 runs (90 atoms): 677 to 1,793 s each on 8 vCPUs (AMD EPYC, Intel Xeon).", "r²SCAN+rVV10 relaxation, 8 runs (90 atoms): 280 to 1,169 s each on 8 vCPUs (AMD EPYC, AMD EPYC 9755, Intel Xeon).", "run in the DFT code that needed more memory: 1,204 s on 8 vCPUs (AMD EPYC 9755).", "r²SCAN+rVV10 single point (90 atoms): 1,044 s on 16 vCPUs (AMD EPYC 9755).", "r²SCAN+rVV10 single point, 2 runs (90 atoms): 866 to 1,511 s each on 8 vCPUs (AMD EPYC 9755, Intel Xeon).", "rev-vdW-DF2 relaxation (90 atoms): 295 s on 8 vCPUs (AMD EPYC 9755).", "rev-vdW-DF2 single point (90 atoms): 212 s on 8 vCPUs (AMD EPYC 9755).", "vdW-DF2 relaxation (90 atoms): 865 s on 8 vCPUs (AMD EPYC 9755).", "vdW-DF2 single point (90 atoms): 319 s on 8 vCPUs (AMD EPYC 9755)."]}